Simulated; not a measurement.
{"formula": "CeCo2Si2", "space_group": "I4/mmm", "property": "magnetic moments under pressure", "method": {"name": "r²SCAN, from cells of slightly less and more volume with the shape and atoms relaxed, at 0 K", "program": "dft", "known_error": "In our tests of r²SCAN on three strongly magnetic metals, the net moment's fall with pressure was within 12% of the measured one in two of them, but three times too small in YFe₂, and in 29 crystals whose d ln m/d ln V was 1 or more, another meta-GGA found no magnetic order in half, and typically differed by a factor of two in the rest."}, "notes": ["The remaining notes are on the crystal's structure and ground state.", "r²SCAN leaves the 4f electron of trivalent Ce at the Fermi level, which can make an insulator a metal. A partly filled 4f shell has several states in r²SCAN, and a calculation can end in one that is up to 0.1 eV per atom above the lowest.", "r²SCAN can give a metal moments that are too large, or that the real one lacks, and can choose the wrong order."], "caution": "The crystal's structure or ground state is in some doubt; see the notes after the results.", "structure": {"cell": {"a": 4.011, "c": 9.487}, "sites": [["Ce", "2a", 0, 0, 0], ["Co", "4d", 0, 0.5, 0.25], ["Si", "4e", 0, 0, 0.3648]], "relaxed_in": "r²SCAN", "starting_structure": "a measured one from the Crystallography Open Database"}, "values": {"log_moment_slope_with_log_volume": 2.69, "hydrostatic_bulk_modulus_GPa": 128}, "ground_state": {"method": "r²SCAN", "program": "dft", "energy_above_hull_meV_per_atom": 0, "magnetic_order": "ferrimagnetic"}, "notes_on_the_results": {"notes": ["With 2% less and more volume (steps of 0.02 in ln V), and the shape and atoms relaxed, in the same magnetic order, the pressure changes by +2.70 and −2.43 GPa, which is a bulk modulus of 128 GPa. Each 1% of volume changes a by 0.34% and c by 0.32%.", "The integral of the spin density's size, which is 0.50 μB per atom, changes by −5.31% when squeezed and by +5.45% when stretched, so d ln m/d ln V is 2.69. The net moment changes by −0.014 and +0.031 μB per formula unit.", "The remaining notes are on the crystal's structure and ground state.", "Learned potentials relaxed some other structures of this formula and put them higher, and DFT didn't calculate them, so one may still be lower."]}, "run_times": {"this_property": ["r²SCAN relaxation in a fixed cell, 7 runs (5 atoms, 1,152 k-points, spin-polarised): from 23 s (1 step) to 52 s (3 steps) on 16 vCPUs (AMD EPYC), summing to 4.4 min."]}}